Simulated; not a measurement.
{"formula": "SnTaO3", "space_group": "C2", "property": "point defect", "of": {"defect": "interstitial H"}, "method": {"name": "HSE06 supercell at one k-point, with the atoms held where r²SCAN left them after a search in PBEsol, and corrected for its size", "program": "VASP 6.6.1, with our DFT code for the band gap and the permittivities, and pydefect 0.10.1 for the correction", "known_error": "Hydrogen's levels were 0.09 eV from measured ones on average in eight semiconductors; those tests had no host whose gap r²SCAN closes."}, "notes": ["Charges from +1 to −1 were calculated, in a supercell of 60 atoms whose images lie 9.7 Å apart. There, at one mean-value k-point, away from Γ, VASP relaxed 14 defect structures with PBEsol, and then, with r²SCAN, the best at each charge that the defect held. A relaxation stops, often at its first step in the second functional, once it is predicted to gain under 4 meV more in the first or 8 meV in the second, and that gain is counted. One that runs out of steps may have up to 50 meV left. The size correction (after Kumagai and Oba) uses a static permittivity of 34 to 53 by axis, from our DFT code's perturbation theory with r²SCAN. That functional gives this crystal next to no gap, so the permittivity is a rough one, from a coarse k-mesh that avoids the points of high symmetry.", "The values leave out spin–orbit coupling."], "caution": "Some of these results are doubtful; see the notes after them.", "values": {"stable_charges": [1, 0], "transition_levels": [{"charges": "+1/0", "above_valence_band_eV": 0.06, "below_conduction_band_eV": 0.0, "kind": "shallow donor"}]}, "structure": {"cell": {"a": 5.303, "b": 9.185, "c": 7.049, "beta": 103.35}, "sites": [["Sn", "2a", 0, 0, 0], ["Sn", "2a", 0, 0.3326, 0], ["Ta", "2b", 0, 0.1632, 0.5], ["Ta", "2b", 0, 0.5016, 0.5], ["O", "4c", 0.0486, 0.3298, 0.3336], ["O", "4c", 0.1436, 0.0267, 0.3299], ["O", "4c", 0.1517, 0.6284, 0.3395]], "relaxed_in": "r²SCAN", "starting_structure": "a calculated one from the Alexandria database"}, "ground_state": {"method": "r²SCAN", "program": "our DFT code", "energy_above_hull_meV_per_atom": 108, "magnetic_order": "none"}, "notes_on_the_results": {"notes": ["VASP then ran HSE06 on two of the defect's structures and on the perfect cell, with the atoms held. Those are the states that were stable in r²SCAN or might become so, and the hybrid hasn't tested any other charge. The valence-band top is the perfect cell's highest level, moved by r²SCAN's step from its k-point to the true top, and the gap of 0.1 eV is HSE06's by our DFT code.", "As the Fermi level rises through the gap, the defect's charge goes from +1 to 0. (+1/0) is shallow: no deeper state of its electron was found, and a hydrogen-like model with a calculated band mass of 0.11 free-electron masses binds it by under 0.01 eV. No negative state was found to be stable in the gap.", "Counting from the valence-band top, the study from r²SCAN's energies, in the same gap, has (+1/0) shallow, under 0.01 eV from the conduction-band bottom by a hydrogen-like model.", "At a charge of +1, it has 1 O at 0.97 Å.", "In HSE06 some of the charge is in a band at a charge of 0, so that state is left out.", "These further numbers aren't settled. A state at a charge of 0 isn't counted, since some of the charge is in a band. If it is counted, then by HSE06's own states, at +1 and 0, (+1/0) lies 1.50 eV inside the conduction band. The energy of so spread an electron depends on the cell. At its one k-point, the perfect crystal's lowest empty level lies 1.68 eV above the conduction-band bottom, and the electron gains up to 0.13 eV by exchange with itself.", "Only its likeliest places were calculated, so a lower one may have been missed. With so narrow a gap in r²SCAN the bands are far from parabolic, so the band mass is rough, and so is a shallow level's depth. Only the nearest neighbours are listed, so longer bonds may be left out.", "A shallow level's depth isn't the hybrid's own, since the model takes its mass and permittivity from the study in r²SCAN. The level (+1/0) lies so near the valence-band top that the charge +1 may not be stable.", "In r²SCAN the crystal's bands meet or nearly do, so its step to the valence-band top is rough.", "The remaining notes are on the crystal's structure and ground state.", "The ground state's bands, in r²SCAN, touch or overlap only slightly, and that functional can close a real gap."]}, "run_times": {"this_property": ["Our DFT code, r²SCAN single point (10 atoms, 75 k-points): 5 s on 4 vCPUs (AMD EPYC 9R45).", "Our DFT code, HSE06 single point with band energies, 6 runs (10 atoms, 80 k-points): from 72 s (bands at 1 k-point) to 3.9 min (bands at 10 k-points) on 16 vCPUs, summing to 16 min.", "Our DFT code, HSE06 single point (10 atoms, 80 k-points): 64 s on 16 vCPUs (AMD EPYC).", "Our DFT code, r²SCAN single point with band energies (10 atoms, 147 k-points, bands at 4 k-points): 10 s on 4 vCPUs (AMD EPYC).", "Our DFT code, r²SCAN DFPT permittivity and Born charges with their ground state (10 atoms, 45 k-points): 6.4 min on 4 vCPUs (Intel Xeon 6975P-C).", "Our DFT code, r²SCAN DFPT Γ-point phonons with their ground state (10 atoms, 45 k-points): 38 min on 4 vCPUs (Intel Xeon Platinum 8488C).", "pydefect, finite-size charge corrections, 15 runs: 2 to 3 s each on 4 vCPUs, summing to 35 s.", "Its runs, timed or not, include those on the perfect crystal, and the semilocal search for the defect's structures."]}}